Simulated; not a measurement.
{"material": "amorphous SiO₂/largely crystalline HfO₂ with an oxide layer of 50% Be and 50% Ti", "family": "dipole layers between amorphous silica and largely crystalline hafnia", "design": {"dopant": "Ti", "codopant": "Be", "share": 50}, "added_cations_1e14_per_cm2": {"Be": 3.63, "Ti": 3.63}, "method": "Learned potentials made this structure. NEP89 quenched the two films, and PET-MAD relaxed them, and then, with every mass set to 25 u, melted the middle of the stack at 5000 K, held it at 3200 K for 4.5 ps, cooled it to 1400 K in 9 ps and then to 100 K, and relaxed it. r²SCAN at 500 eV (PAW, Γ point, dipole correction) then relaxed it for up to 12 steps, towards 0.12 eV/Å. Atoms tagged 0 stayed where the potentials put them, and those tagged 2 moved as one body. The undoped stacks' and crystalline oxides' values were calculated beforehand in the DFT code, with the same PAW files. A threshold shift is the vacuum step of a blank, which is the same stack with a layer of HfO₂, less this stack's.", "check_against_measurements": "This method missed its check: for six elements, differences between mean shifts were 0.32 V off, where 0.25 was allowed and predicting no change gives 0.44. That supports a large change's direction, and not its size. The other quantities are unchecked. No measured shift was compared for Be. Measured with Ti alone, in other stacks: about +0.25 V for 1 nm of its oxide (Maeng et al., Applied Physics Letters 96, 082905, 2010).", "limits": "There is no silicon channel, gate metal or fixed charge, and the layer was put at the interface by hand. The potentials have no explicit long-range electrostatics. PET-MAD's energies favour large dipoles more than r²SCAN's do, so it probably exaggerates differences between layers. The slab's free faces can set its gap. The melt's height is fixed by an assumed volume for each oxide, which the added thickness mostly repeats.", "note": "This is one small glass. Its step scatters from glass to glass by 0.6 to 1.2 V, depending on the layer, so only the mean of many is a prediction. A state's shares are as the DFT code divides it among the atoms, and another division would give other shares.", "zero_of_the_shifts": "The blank only adds HfO₂ to HfO₂, which should shift nothing, yet its vacuum step lies 0.26 ± 0.05 V from that of the stack with no layer, for an unknown cause. So the zero of these shifts is unsure by about that much, and those from the blank were mostly more negative than the measured ones.", "threshold_shift_of_all_cells_V": {"mean": 0.081, "standard_error": 0.068, "cells": 128, "mean_from_the_stack_with_no_layer": 0.345}, "r2SCAN": {"vacuum_step_hafnia_less_silica_eV": -2.239, "slab_gap_eV": 3.456, "highest_filled_state_shares": {"Si": 0.04, "O": 0.94, "Hf": 0.0, "Ti": 0.0, "Be": 0.03}, "lowest_empty_state_shares": {"Si": 0.01, "O": 0.22, "Hf": 0.06, "Ti": 0.71, "Be": 0.0}, "threshold_shift_V": 0.613, "largest_force_left_eV_per_angstrom": 0.081, "dopants": {"Be": {"effective_coordination_number": 2.73, "oxygen_bond_angstrom": 1.54, "share_of_its_oxygens_on_Si": 0.27, "share_of_its_oxygens_on_Hf": 0.64}, "Ti": {"effective_coordination_number": 3.82, "oxygen_bond_angstrom": 1.836, "share_of_its_oxygens_on_Si": 0.5, "share_of_its_oxygens_on_Hf": 0.44}}, "Si_O_Si_bridges": 41, "oxygens_on_one_Si": 14, "O_O_bonds": 0}, "structure_from_the_learned_potentials": {"cell_angstrom": [10.5, 10.5, 28.0], "elements": "Si Si O O Si O O Si O Si Si Si O O O O Si Si O O O O Si O O O O O Si O Si O O O O O Si O Si O Si O O O O O O O O O Si O Si Si Si Si O Si O O O O O Si Si O O O O O O Si O O O O O O Hf O O O O O Hf O O Hf O Hf O O Hf O O O Hf Hf O Hf Hf O O Hf O O O O Hf Hf O Hf Hf Hf O O O O Hf O O O O O O O Hf O Hf Hf O O Hf O O O O Hf Hf Hf O Hf O O Ti O O O O Be Be O O Be O Ti Ti O O O O Be O Ti", "tags": "10011110111001011101001010100101101010011100011111101000111000010011101011221221211222222111112112122221121222212121111222111111212221212121112211111111111111111111", "positions_angstrom": [[5.764, 3.816, 13.711], [10.06, 7.42, 6.17], [2.42, 7.739, 7.309], [3.567, 8.009, 9.646], [0.108, 4.255, 13.503], [0.549, 3.376, 9.337], [6.549, 5.764, 9.927], [6.4, 3.985, 6.717], [5.606, 9.428, 9.938], [3.27, 0.669, 11.648], [1.433, 0.486, 14.165], [7.18, 6.887, 5.864], [9.618, 8.591, 7.222], [3.849, 9.643, 11.794], [2.889, 2.609, 8.233], [0.81, 9.188, 9.656], [10.036, 3.402, 10.602], [7.335, 4.438, 9.528], [6.654, 5.325, 5.774], [10.253, 5.889, 13.387], [2.307, 5.9, 5.513], [6.117, 7.909, 5.134], [6.043, 2.204, 11.22], [0.992, 3.598, 6.707], [4.144, 4.581, 9.798], [8.722, 7.001, 5.305], [9.837, 9.861, 11.573], [6.251, 1.048, 8.281], [8.091, 9.01, 7.587], [4.368, 3.042, 13.929], [3.432, 8.661, 8.159], [2.158, 0.765, 10.461], [7.687, 0.07, 13.265], [0.709, 1.144, 8.154], [6.414, 3.183, 10.021], [4.889, 4.062, 7.286], [9.168, 6.935, 12.654], [2.571, 5.163, 7.988], [4.986, 8.916, 5.759], [1.324, 8.176, 12.222], [1.538, 0.067, 9.114], [2.523, 0.984, 13.052], [0.806, 8.001, 5.266], [0.138, 6.085, 6.931], [6.625, 2.439, 6.136], [1.858, 1.314, 15.525], [6.95, 0.883, 10.862], [7.652, 6.435, 12.525], [0.325, 3.9, 11.937], [8.809, 4.387, 10.202], [6.106, 6.829, 12.865], [2.778, 10.134, 8.152], [0.248, 8.616, 11.093], [1.266, 2.675, 8.042], [3.678, 4.028, 8.353], [6.469, 0.862, 6.656], [5.483, 5.387, 13.311], [4.551, 8.586, 10.802], [9.415, 1.985, 11.068], [7.447, 4.266, 7.916], [7.717, 10.283, 6.6], [4.834, 8.659, 7.365], [3.55, 8.438, 5.072], [6.692, 0.03, 9.512], [1.484, 5.181, 6.762], [7.299, 7.582, 7.35], [4.498, 1.689, 11.324], [7.966, 9.631, 9.072], [6.539, 2.94, 12.578], [5.354, 0.035, 5.731], [5.134, 7.226, 11.537], [2.321, 7.546, 5.694], [0.086, 7.521, 15.847], [5.0, 1.084, 18.866], [3.64, 4.439, 22.877], [6.085, 7.934, 22.925], [7.796, 0.785, 18.864], [6.405, 6.182, 21.112], [7.522, 0.934, 21.392], [2.439, 6.462, 17.208], [3.684, 6.178, 20.916], [9.917, 2.311, 16.903], [2.552, 9.769, 17.405], [8.939, 9.681, 20.916], [7.523, 4.433, 21.398], [8.893, 7.934, 22.873], [3.639, 0.934, 22.868], [2.274, 7.931, 21.394], [6.08, 0.929, 22.917], [2.968, 3.12, 15.278], [5.03, 7.874, 19.103], [7.421, 2.965, 17.3], [9.222, 9.779, 18.843], [4.97, 4.459, 18.696], [8.887, 0.936, 22.869], [2.523, 6.846, 14.613], [1.245, 8.131, 17.441], [10.187, 6.181, 22.502], [10.466, 9.862, 17.265], [2.274, 4.433, 21.399], [4.938, 9.679, 22.496], [6.404, 2.684, 21.11], [1.159, 9.682, 21.114], [5.865, 4.57, 16.852], [2.497, 1.027, 19.228], [6.084, 4.429, 22.928], [6.695, 3.826, 15.062], [8.932, 2.687, 20.916], [4.936, 6.18, 22.504], [2.27, 0.934, 21.397], [3.683, 2.69, 20.918], [9.032, 6.01, 18.802], [7.525, 7.931, 21.398], [3.797, 2.736, 18.761], [1.155, 6.181, 21.107], [10.317, 1.052, 19.135], [3.91, 4.77, 15.911], [7.809, 8.045, 19.168], [8.963, 2.677, 18.736], [8.891, 4.439, 22.874], [3.687, 9.679, 20.912], [1.154, 2.682, 21.107], [5.678, 9.64, 17.528], [2.491, 7.954, 19.271], [2.467, 4.525, 19.301], [4.755, 2.567, 16.823], [1.207, 0.973, 17.57], [7.884, 0.952, 15.744], [10.186, 9.681, 22.503], [3.794, 6.287, 18.765], [0.835, 7.929, 22.924], [0.83, 0.934, 22.926], [4.936, 2.682, 22.503], [10.347, 4.459, 18.483], [0.834, 4.43, 22.924], [7.93, 4.377, 19.394], [3.643, 7.932, 22.866], [4.024, 9.703, 18.828], [10.185, 2.682, 22.501], [6.551, 7.811, 17.573], [5.59, 0.187, 15.258], [6.176, 1.068, 17.055], [6.41, 9.68, 21.104], [8.933, 6.184, 20.916], [6.886, 9.694, 14.6], [7.853, 8.597, 16.042], [2.104, 2.968, 17.452], [9.686, 7.358, 11.161], [10.256, 7.73, 18.719], [1.352, 4.119, 18.303], [9.198, 8.056, 15.351], [5.139, 6.503, 17.022], [6.098, 8.104, 13.848], [3.102, 6.101, 15.828], [1.467, 4.013, 14.36], [8.547, 2.596, 15.684], [9.168, 0.733, 12.387], [9.314, 8.108, 13.781], [1.522, 9.442, 14.587], [10.446, 0.932, 13.705], [7.625, 5.967, 17.342], [5.105, 5.632, 10.201], [9.379, 3.482, 14.251], [1.118, 7.727, 14.07]]}, "structure_after_r2SCAN": {"cell_angstrom": [10.5, 10.5, 28.0], "elements": "Si Si O O Si O O Si O Si Si Si O O O O Si Si O O O O Si O O O O O Si O Si O O O O O Si O Si O Si O O O O O O O O O Si O Si Si Si Si O Si O O O O O Si Si O O O O O O Si O O O O O O Hf O O O O O Hf O O Hf O Hf O O Hf O O O Hf Hf O Hf Hf O O Hf O O O O Hf Hf O Hf Hf Hf O O O O Hf O O O O O O O Hf O Hf Hf O O Hf O O O O Hf Hf Hf O Hf O O Ti O O O O Be Be O O Be O Ti Ti O O O O Be O Ti", "tags": "10011110111001011101001010100101101010011100011111101000111000010011101011221221211222222111112112122221121222212121111222111111212221212121112211111111111111111111", "positions_angstrom": [[5.716, 4.022, 13.605], [10.06, 7.42, 6.17], [2.42, 7.739, 7.309], [3.552, 8.046, 9.656], [0.078, 4.571, 13.379], [0.538, 3.418, 9.309], [6.488, 5.859, 9.857], [6.4, 3.985, 6.717], [5.564, 9.538, 9.929], [3.267, 0.781, 11.601], [1.431, 0.752, 14.114], [7.18, 6.887, 5.864], [9.618, 8.591, 7.222], [3.808, 9.75, 11.782], [2.889, 2.609, 8.233], [0.779, 9.244, 9.585], [10.033, 3.625, 10.55], [7.331, 4.551, 9.499], [6.654, 5.325, 5.774], [10.19, 6.188, 13.338], [2.307, 5.9, 5.513], [6.117, 7.909, 5.134], [6.062, 2.287, 11.192], [0.992, 3.598, 6.707], [4.12, 4.558, 9.813], [8.722, 7.001, 5.305], [9.734, 10.118, 11.376], [6.251, 1.048, 8.281], [8.091, 9.01, 7.587], [4.301, 3.303, 13.836], [3.432, 8.661, 8.159], [2.152, 0.83, 10.422], [7.635, 0.297, 13.213], [0.709, 1.144, 8.154], [6.457, 3.278, 10.018], [4.889, 4.062, 7.286], [9.091, 7.2, 12.61], [2.571, 5.163, 7.988], [4.986, 8.916, 5.759], [1.196, 8.501, 12.193], [1.55, 0.098, 9.09], [2.524, 1.16, 12.986], [0.806, 8.001, 5.266], [0.138, 6.085, 6.931], [6.625, 2.439, 6.136], [1.799, 1.712, 15.4], [6.988, 0.97, 10.836], [7.593, 6.656, 12.524], [0.348, 4.218, 11.826], [8.821, 4.616, 10.131], [6.048, 7.039, 12.847], [2.778, 10.134, 8.152], [0.134, 8.828, 11.014], [1.266, 2.675, 8.042], [3.678, 4.028, 8.353], [6.469, 0.862, 6.656], [5.427, 5.582, 13.217], [4.51, 8.701, 10.786], [9.343, 2.28, 11.117], [7.447, 4.266, 7.916], [7.717, 10.283, 6.6], [4.834, 8.659, 7.365], [3.55, 8.438, 5.072], [6.71, 0.071, 9.513], [1.484, 5.181, 6.762], [7.299, 7.582, 7.35], [4.522, 1.765, 11.275], [7.952, 9.626, 9.078], [6.505, 3.069, 12.551], [5.354, 0.035, 5.731], [5.126, 7.399, 11.53], [2.321, 7.546, 5.694], [-0.032, 7.897, 15.771], [4.919, 1.572, 18.722], [3.559, 4.977, 22.704], [6.004, 8.471, 22.752], [7.707, 1.293, 18.697], [6.324, 6.719, 20.939], [7.441, 1.471, 21.219], [2.376, 6.974, 17.033], [3.603, 6.716, 20.743], [9.829, 2.82, 16.77], [2.48, 10.299, 17.281], [8.858, 10.219, 20.742], [7.441, 4.97, 21.225], [8.812, 8.472, 22.7], [3.558, 1.472, 22.694], [2.192, 8.468, 21.221], [5.999, 1.467, 22.744], [2.922, 3.514, 15.178], [4.958, 8.361, 18.966], [7.319, 3.451, 17.194], [9.136, 10.292, 18.668], [4.894, 4.941, 18.525], [8.805, 1.473, 22.696], [2.432, 7.144, 14.43], [1.177, 8.658, 17.269], [10.106, 6.719, 22.328], [10.387, 10.373, 17.09], [2.192, 4.97, 21.226], [4.857, 10.217, 22.323], [6.323, 3.221, 20.937], [1.078, 10.22, 20.941], [5.795, 5.043, 16.707], [2.405, 1.564, 19.08], [6.003, 4.966, 22.755], [6.643, 4.14, 14.956], [8.851, 3.224, 20.743], [4.855, 6.718, 22.331], [2.189, 1.471, 21.224], [3.602, 3.227, 20.745], [8.979, 6.534, 18.622], [7.444, 8.469, 21.225], [3.719, 3.22, 18.602], [1.073, 6.719, 20.934], [10.222, 1.547, 18.994], [3.858, 5.204, 15.758], [7.734, 8.545, 19.013], [8.872, 3.201, 18.572], [8.81, 4.977, 22.701], [3.605, 10.217, 20.739], [1.072, 3.22, 20.934], [5.606, 10.114, 17.388], [2.417, 8.472, 19.093], [2.386, 5.055, 19.124], [4.656, 3.009, 16.679], [1.106, 1.487, 17.432], [7.809, 1.426, 15.63], [10.104, 10.219, 22.33], [3.712, 6.784, 18.593], [0.754, 8.467, 22.751], [0.748, 1.471, 22.753], [4.854, 3.22, 22.33], [10.283, 4.987, 18.312], [0.752, 4.967, 22.751], [7.864, 4.921, 19.222], [3.561, 8.47, 22.693], [3.952, 10.195, 18.673], [10.103, 3.22, 22.328], [6.46, 8.28, 17.446], [5.522, 0.597, 15.111], [6.098, 1.532, 16.894], [6.328, 10.218, 20.931], [8.851, 6.721, 20.743], [6.747, 9.981, 14.497], [7.791, 9.054, 15.934], [2.014, 3.473, 17.294], [9.589, 7.575, 11.106], [10.196, 8.266, 18.569], [1.284, 4.658, 18.11], [9.108, 8.448, 15.247], [5.056, 6.974, 16.883], [6.01, 8.306, 13.852], [3.029, 6.512, 15.681], [1.414, 4.366, 14.258], [8.439, 3.059, 15.542], [9.131, 0.947, 12.327], [9.227, 8.417, 13.685], [1.517, 9.732, 14.646], [10.437, 1.114, 13.602], [7.556, 6.462, 17.166], [5.064, 5.639, 10.139], [9.337, 3.761, 14.061], [1.026, 8.056, 14.002]]}, "run_times": ["melt and quench of 2 cells with the learned potential PET-MAD, 64 runs (164 atoms): 2,217 to 6,527 s each on 4 vCPUs (AMD EPYC, Intel Xeon).", "r²SCAN relaxation, 128 runs (164 atoms): 104 to 839 s each on 16 vCPUs (AMD EPYC, Intel Xeon).", "HSE06 single point, 4 runs (164 atoms): 380 to 562 s each on 16 vCPUs (AMD EPYC)."]}